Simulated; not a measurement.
{"formula": "Ba2CePaP4", "space_group": "P2/m", "property": "electric field gradients and quadrupole couplings", "method": {"name": "r²SCAN+rVV10", "program": "dft", "known_error": "In our tests on 74 crystals, none a known magnet or with a U, 83 quadrupole couplings lay typically 10% from the measured ones, but small ones can be far off, and in four salts with nearly degenerate d orbitals Fe's Mössbauer splittings were mostly 1.6 to 3 times too large."}, "notes": ["The gradients are for atoms at rest. Vzz is the tensor's principal value of largest size. A coupling is the size of eQVzz/h, for the isotope's tabulated quadrupole moment Q (Stone, IAEA, INDC(NDS)-0833, 2021). A site's number counts its element's sites in the structure's order.", "Spin–orbit coupling is left out, which can move the gradients at and beside Ce and Pa. In our tests it moved some heavy elements' by next to nothing, and Bi's in Bi₂Se₃ by over half.", "The gradients are those of the magnetic state, whose order, uneven filling of the orbitals or slight distortion can give a site a gradient or an asymmetry that the structure's symmetry forbids. Where it makes a site's atoms differ, the largest is given. An NQR line leaves out the hyperfine field of that order, which would split it.", "The remaining notes are on the crystal's structure and ground state.", "Few compounds of Pa have been made, so a missing competing phase is likelier than usual.", "r²SCAN leaves the 4f electron of trivalent Ce at the Fermi level, which can make an insulator a metal. A partly filled 4f shell has several states in r²SCAN, and a calculation can end in one that is up to 0.1 eV per atom above the lowest.", "DFT can miss strong correlation in the 5f bands of protactinium, so the real states at the Fermi level may be quite different.", "r²SCAN+rVV10 can give a metal moments that are too large, or that the real one lacks, and can choose the wrong order."], "caution": "Some of these results are doubtful; see the notes after them.", "structure": {"cell": {"a": 7.363, "b": 4.26, "c": 7.687, "beta": 108.6}, "sites": [["Ba", "1a", 0, 0, 0], ["Ba", "1e", 0.5, 0.5, 0], ["Ce", "1f", 0, 0.5, 0.5], ["Pa", "1g", 0.5, 0, 0.5], ["P", "2m", 0.252, 0, 0.706], ["P", "2n", 0.2789, 0.5, 0.2978]], "relaxed_in": "r²SCAN+rVV10", "starting_structure": "a calculated one from the Alexandria database"}, "values": {"sites": {"Ba1": {"Vzz_1e21_V_per_m2": -7.76, "asymmetry": 0.29, "Vzz_axis": "at 47° to its shortest bond (to P)", "isotope": "137Ba", "quadrupole_coupling_size_MHz": 44.3, "highest_NQR_line_MHz": 22.5}, "Ba2": {"Vzz_1e21_V_per_m2": -9.37, "asymmetry": 0.33, "Vzz_axis": "at 45° to its shortest bond (to P)", "isotope": "137Ba", "quadrupole_coupling_size_MHz": 53.5, "highest_NQR_line_MHz": 27.2}, "Ce": {"Vzz_1e21_V_per_m2": null}, "Pa": {"Vzz_1e21_V_per_m2": null}, "P1": {"Vzz_1e21_V_per_m2": 0.78, "asymmetry": 0.42}, "P2": {"Vzz_1e21_V_per_m2": 0.62, "asymmetry": 0.19}}}, "ground_state": {"method": "r²SCAN+rVV10", "program": "dft", "energy_above_hull_meV_per_atom": 1, "magnetic_order": "ferromagnetic", "kind_of_order_is_decided_in_this_method": false}, "notes_on_the_results": {"notes": ["In 10²¹ V/m², Vzz comes out as +4.48 (asymmetry 0.12) at Ce and +15.9 (asymmetry 0.35) at Pa. That isn't given as a value, since the f shell may be partly filled, and this calculation can't be relied on for which of its orbitals are filled.", "At P1 and P2, a coarser mesh of k-points may change the gradient by up to a quarter, or by 0.04 × 10²¹ V/m² where it is small.", "The remaining notes are on the crystal's structure and ground state.", "The magnetic order is undecided, since the lowest states are too close to rank with confidence."]}, "run_times": {"this_property": ["r²SCAN+rVV10 single point with electric field gradients, 2 runs (8 atoms, spin-polarised): 2.5 min (1,760 k-points) and 5.5 min (864 k-points) on 16 vCPUs."]}}